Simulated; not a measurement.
{"film": "Ir", "face": "Ir(111)", "precursor": "Ir(CH2CHCH2)3", "co_reactants": ["N2O"], "about": "A calculated cycle of thermal atomic layer deposition (ALD), in growth on one face of the film itself, so it says nothing of nucleation on another material. Its values are calculated, and use a measurement only where they say so. The precursor and the process may never have been tried, and volatility wasn't calculated. * marks an adsorbed species, (g) a gas and (s) a solid. Formulas show which atoms are joined, and no multiple bonds.", "caveat": "In rev-vdW-DF2's tests of this slab with Cl, CO and an adatom, a finer k-mesh than the energies' moved an energy of adsorption by up to 0.02 eV (1.0%), a wider cell (where the site was the same) by 0.05 eV (2.3%), and more held layers by 0.06 eV (2.9%), where the percentages are of those energies' mean size.", "series": ["Thermal ALD on Ir(111) with N2O, in which the metal's precursor changes", "Thermal ALD on Ir(111) from Ir(CH2CHCH2)3, in which the co-reactant changes", "Thermal ALD from Ir(CH2CHCH2)3 and N2O, in which the film or its face changes"], "conditions": "Ir(CH2CHCH2)3 at 10 Pa for 2 s, then N2O at 100 Pa for 10 s, each followed by 5 s in vacuum.", "method": {"slab": "The slab was cut from the crystal at rev-vdW-DF2's lattice (a = 3.859 Å), and is 11.1 Å thick, with its lowest 67% of atoms held.", "dft": "Plane-wave PAW DFT in our DFT code. Each adsorbed fragment and each step was calculated alone on a slab about 11 to 14 Å wide. Learned potentials proposed poses and paths, and rev-vdW-DF2 gave the structures and the adsorbates' harmonic vibrations. r²SCAN+rVV10, optB88-vdW and RPBE are single points on those. optB88-vdW is close kin to rev-vdW-DF2, so their agreement shows little. RPBE has no dispersion, and can leave a molecule unbound on those structures, which acts as a false barrier to its landing, so its kinetics means little for bulky precursors.", "network": "The steps were listed by rule: the loss of each ligand, the scissions of small fragments, chosen transfers of H and of ligands, and the ways to volatile products. A step outside that list may be faster. A metal complex or silane that any of our cycles doses is taken only in the pose in which it lands, even where a step makes it on the face. Some have a form that is lower by 0.2 to about 2 eV, so such a step can be far too slow. A larger ligand breaks down only by the one or two routes that a rough search with the learned potential PET-MAD found easiest, and takes H in one order. That choice matters: for one Ru precursor, adding other cycles' carbon fragments cut the growth 7 to 600 times, and the precursor's own deposition thousands of times.", "rates": "Harmonic transition-state theory, on the adsorbates' own modes less a saddle's lowest, with those under 50 cm⁻¹ raised to that, and ideal gases with their full entropy. There's no tunnelling, and equivalent paths count once. Diffusion and a molecule's landing in its adsorbed state are assumed to have no barrier. An atom joins or leaves a solid, with no barrier, as a bare adatom. On a flat face a lone one usually lies well above the solid, so the last ligand may leave more easily at a real step or island. A metal atom can also do so with one of the face's O, as at a kink, and in a further run with one halogen. Either can give etching, which may or may not be real. Where DFT's layers of a compound film's own elements, or of Al or Zn, gather into islands, atoms also pass straight between those and the solids, which can speed etching as well as growth, though a step's values are a lone adatom's. Other atoms first have to leave theirs.", "simulation": "Our own mean-field rate equations, with 15 sites a nm² and nothing fitted to measurements, ran from the clean face for up to 100 cycles. Residues can go on building up for thousands, so even a growth that isn't marked as still changing may later fall, or stop. By-products never return, one with a metal, Si or B but no C or H leaves no faster than its vapour pressure in that functional allows (where it isn't also a reactant, and the calculated solids and 100 Pa of O2 can make it up; RPBE's is often many powers of ten above the others', and can give false etching), and the face keeps its structure. In a cycle, residues stay on top and block the face, and a solid that their chemical potentials favour is only noted. The precursor was also run by itself, on the steps that all its cycles on this face share, and once more with its metal's carbides, nitrides, oxides and phosphides free to grow and one atomic layer of the film within reach. Any carbon of its own can also become graphite, with no barrier, in a third such run, and in no other. In those three its own O, and its N except on a nitride, are crowded as its other fragments are. No other solid has a surface of its own, so the model can miss the growth of an oxide that ends a real window. The cycles ended sooner only where they repeated exactly, or were very slow to integrate. Any others are marked as still changing if their deposit varied by over 5% plus 0.005 atoms a nm² in the last 30, unless they swing. A swing's mean can depend on the time steps. Bare foreign adatoms that are under 1e-20 a site name no solid, unless the face also holds islands of them, or bare carbon chains.", "crowding": "A fragment's binding weakens as in DFT's layers of it, or of one with the same two or more atoms other than H, and steeply beyond the densest, which a small cell can make too sharp for a large ligand. Any other, and NH3, is raised by the layer's spreading pressure times its van der Waals footprint, and if it's volatile by at most its binding. Any attraction in DFT's layers is left out, unless single atoms gather into islands. A gas with a calculated vapour pressure counts as volatile above 1e-4 Pa, a sharp switch that can itself start or stop the growth. Only this cycle's own layers lend their curves, so another cycle on this face may crowd the same fragment differently. A molecule that may lie on top of the layer takes almost no room, so one that evaporates slowly can pile up past a layer. A metal complex's saddle is raised as its reactants are, and any other by the mean of its two sides. There are no hydrogen bonds between unlike species, so NH3 and H2O are hindered too much. In 5678 of our rev-vdW-DF2 calculations of a fragment or a saddle in a layer of another, made after this rule was chosen, the mean rise was 0.52 eV, and 0.80 eV by this rule, whose mean error was 0.50 eV (77% of the rises' mean size). 40% of those layers were of O, CO, Cl or F, and 75% on pure metals. A full layer can jam, since a step's products need their whole size in it, which can give a false lack of growth. Growth can be very sensitive to those sizes: making one residue 7% smaller cut one cycle's a hundredfold, and giving fragments that differ only in H their own sizes, in place of one, moved some onsets by over 200 K, in several functionals alike. The model also assumes that H crowds only H, that bare metal atoms crowd only each other, that a co-reactant's own O, N, halogen, Si, B, Al or Zn species crowd only each other (but for O beside a halide or oxide precursor), and that all the rest crowd each other. In DFT's layers those groups do crowd each other. The assumption stands in for a real layer's defects and for reactions on top of it, so the groups' amounts can add up to more than a real face holds. One further run has a single group. Where a layer was calculated in two cells, and its lone fragment binds more strongly in the wider one than in the narrower, that gain is left out, as is any smaller repulsion."}, "checks_against_measurements": ["This model missed our pass mark against published processes (70% of each outcome right, and temperatures within 50 K, better than guessing their median and 75% in order). So did an earlier version, whose cases guided its changes. It ran at its own doses, on flat faces, and is fitted to no case, but wasn't built blind to any. Growth counted, self-limited or not, at any temperature that the paper tried, unless one foreign solid stayed favoured. The figures are rev-vdW-DF2's. Its new cases are too few for a pass. Of 6 processes that grew the metal, it grew it in 3, but all of those are just old cases with one more dose. In 6 that grew an oxide or a nitride, it grew no metal, but nothing else either. For 7 precursors, its temperatures of decomposition were a mean 219 K from the published ones (42% of the absolute temperature; +162 K with its sign), or 120 K (23%; +40 K) if their carbon can become graphite, against 85 K for guessing their median. Many of the published ones are only upper bounds, and one is disputed. On the old cases, which are no test of the changes, it grew the metal in 19 of the 24 that did (RPBE in 4, and rev-vdW-DF2 in 2 if every adsorbate crowds every other), and wrongly in 3 of the 11 that didn't. It was off by 78 K (16%; +58 K) in 18 lowest reported temperatures of growth, against 47 K for guessing, and by 267 K (50%; +255 K) in 8 of decomposition, or 126 K (24%; +37 K) with graphite, against 86 K. Temperatures outside 50 to 650 °C count as those ends, and without graphite 9 of the 15 precursors didn't decompose below 650 °C. Most of the processes that grew the metal burn the ligands of Ru, Rh or Ir, and none confirms the model's growth from a chloride, or of a silicide or an aluminide.", "Against the tabulated enthalpies of 26 whole reactions of 12 precursors (halides, carbonyls and RuO₄), for each molecule of precursor, the mean absolute error was 1.57 eV (47% of the mean size) in rev-vdW-DF2, 1.59 (47%) in r²SCAN+rVV10, 1.94 (57%) in optB88-vdW and 1.76 (52%) in RPBE. Every one was too far uphill in every method, so the methods' spread doesn't show this error. VASP repeated three of them in all but RPBE, and was a further 0.05 to 0.36 eV uphill (2% to 13% of the error). In rev-vdW-DF2, 93 differences between them of over 0.3 eV (5.1 on average) were 15% off, and 95% had the right sign. So rev-vdW-DF2 missed our pass mark (0.5 eV and 15%). For 3 that burn two precursors' ligands, the mean absolute error was 5.53 eV (8.9% of the mean size) in rev-vdW-DF2, 4.46 (7.1%) in r²SCAN+rVV10, 5.67 (9.1%) in optB88-vdW and 4.88 (7.8%) in RPBE. So rev-vdW-DF2 missed our pass mark (the same).", "Against 15 barriers of small molecules on Ru, Rh, Ir and NiAl, derived from measurements (three are those of functionals that match molecular beams, one of them RPBE), the mean absolute error was 0.41 eV (46% of the mean size) in rev-vdW-DF2, 0.50 (55%) in r²SCAN+rVV10, 0.35 (39%) in optB88-vdW and 0.16 (18%) in RPBE. On average rev-vdW-DF2 put the 7 from the gas 0.56 eV (77%) too low, the 5 splittings on the surface 0.29 eV (31%) too low and the 3 recombinations 0.28 eV (22%) too high. In rev-vdW-DF2, 29 differences between them of over 0.2 eV (0.87 on average) were 58% off, and 86% had the right sign. So rev-vdW-DF2 missed our pass mark (0.2 eV and 25%, with differences under 50% off and 85% right in sign). RPBE met it. Trends between faces are barely tested. No measured case had a halogen, a precursor or a large ligand, or was on Mo or a silicide.", "Against 9 binding energies of H, O and small molecules on Ru, Rh and Ir, derived from measurements, the mean absolute error was 0.33 eV (29% of the mean size) in rev-vdW-DF2, 0.49 (43%) in r²SCAN+rVV10, 0.33 (29%) in optB88-vdW and 0.29 (25%) in RPBE. In rev-vdW-DF2, all of them were too strong. RPBE's error is mostly that of NH₃ and two alkanes, which it binds too weakly or not at all. In rev-vdW-DF2, 7 differences between them of over 0.2 eV (0.61 on average) were 25% off, and 100% had the right sign. So rev-vdW-DF2 missed our pass mark (0.2 eV and 25%, with differences under 50% off and 85% right in sign). Trends between faces are barely tested. No measured case had a halogen, a precursor or a large ligand, or was on Mo or a compound."], "this_network": {"fragments": 73, "steps": {"with a saddle": 141, "with an estimated top": 5, "left out for want of a value": 1}, "layers": 17, "left_out": ["CH3CH* + O* → CH3C* + OH*"]}, "how_steps_are_given": "Each functional's list is the reaction energy and the barrier (electronic, in eV), and log10 of the rate constant per second at 200, 300 and 400 °C. All are for the bare face, and count from reactants that lie apart, so crowding changes them. A rate is the constant times each reactant's coverage, and a landing's is for one site at its dose's pressure. The bonds and the prefactor are rev-vdW-DF2's, and the prefactor goes with the electronic barrier at 300 °C. The lists of fastest steps rank only scissions, chosen transfers and desorption, and not additions or most other reverse steps, which may be faster.", "cycle": {"simulation": "rev-vdW-DF2's at 300 °C", "outcome": "self-limited growth", "its last cycle's balance for each Ir atom, to two figures, without traces but with side reactions, which an endless supply of gas can make huge": "Ir(CH2CHCH2)3(g) + 20 N2O(g) → Ir(s) + 8.4 CO2(g) + 0.64 CO(g) + 4.6 H2(g) + 20 N2(g) + 0.053 O2(g) + 3 H2O(g)", "route": "One closed route along that cycle's net flows, for one unit of Ir. Others run beside it, so its net reaction needn't be the balance.", "net": {"reaction": "Ir(CH2CHCH2)3(g) + 21 N2O(g) → Ir(s) + 9 CO2(g) + 9/2 H2(g) + 21 N2(g) + 3 H2O(g)", "electronic energy, and free energy at 200, 300 and 400 °C with each gas at 1 bar, in eV": {"rev-vdW-DF2": [-49.65, -61.87, -64.06, -66.3], "r²SCAN+rVV10": [-51.75, -63.97, -66.16, -68.4], "optB88-vdW": [-51.53, -63.75, -65.95, -68.19], "RPBE": [-51.45, -63.67, -65.86, -68.1]}, "agreement": "The functionals agree on the sign at 300 °C, where they differ by up to 2.10 eV, or 3% of its mean size.", "by_other_methods": {"about": "Enthalpy at 298 K, partly from measurement. The gases and the solid's free atoms are in each method, in Gaussians, with rev-vdW-DF2's vibrations. The atoms condense by their elements' measured enthalpies of sublimation (CRC Handbook, 2000), and a compound forms from its elements in rev-vdW-DF2. It has no spin–orbit coupling, whose lowering of a heavy atom would put deposition further downhill. No rate or simulation uses it. Against the tabulated enthalpies of 12 reductions of gaseous halides and oxides by H₂, the mean absolute error was 0.46 eV (20% of the mean size) in ωB97M-V, 0.55 (23%) in ωB97M(2) and 0.35 (15%) in CCSD(T). So ωB97M-V missed our pass mark (0.5 eV and 15%). On the 26 reactions by which the slabs' methods were checked, the mean absolute error was 0.72 eV (21% of the mean size) in ωB97M-V, 0.85 (25%) in ωB97M(2) and 0.32 (9.4%) in CCSD(T). On the 3 that burn ligands, the mean absolute error was 1.68 eV (2.7% of the mean size) in ωB97M-V, 1.68 (2.7%) in ωB97M(2) and 0.32 (2.1%) in CCSD(T) (on the 1 that gave a value). No scored case had Rh or Ir.", "enthalpy_at_25_°C_eV": {"CCSD(T)": -65.22, "ωB97M-V": -65.19, "ωB97M(2)": -63.81}}}, "doses": [{"dose": "Ir(CH2CHCH2)3", "sum": "Ir(CH2CHCH2)3(g) → Ir(s) + 3 CHCHC* + 9/2 H2(g)", "steps": [{"step": "Ir(CH2CHCH2)3(g) → Ir(CH2CHCH2)3*", "rev-vdW-DF2": [-1.47, 0.0, 3.7, 3.6, 3.6], "r²SCAN+rVV10": [-1.8, 0.0, 3.7, 3.6, 3.6], "optB88-vdW": [-1.54, 0.0, 3.7, 3.6, 3.6], "RPBE": [0.05, 0.05, -2.1, -1.9, -1.8]}, {"step": "Ir(CH2CHCH2)3* → Ir(CH2CHCH2)2* + CH2CHCH2*", "note": "Its top isn't a converged saddle, but is held where a learned potential's was.", "rev-vdW-DF2": [-3.04, 0.26, 10.5, 10.9, 11.2], "r²SCAN+rVV10": [-3.44, 0.1, 12.3, 12.3, 12.4], "optB88-vdW": [-2.91, 0.38, 9.3, 9.9, 10.3], "RPBE": [-2.09, 1.09, 1.7, 3.6, 5.0], "log10_prefactor": 13.2}, {"step": "Ir(CH2CHCH2)2* → Ir(CH2CHCH2)(CH2CHCH)* + H*", "rev-vdW-DF2": [-0.34, 0.4, 9.6, 10.1, 10.5], "r²SCAN+rVV10": [-0.47, 0.34, 10.3, 10.7, 11.0], "optB88-vdW": [-0.29, 0.51, 8.4, 9.2, 9.7], "RPBE": [-0.25, 0.5, 8.5, 9.2, 9.8], "bonds_at_the_saddle": "C–H 1.48 Å", "log10_prefactor": 13.7}, {"step": "Ir(CH2CHCH2)(CH2CHCH)* → Ir(CH2CHCH2)* + CH2CHCH*", "rev-vdW-DF2": [0.07, 0.47, 8.6, 9.5, 10.1], "r²SCAN+rVV10": [0.1, 0.56, 7.7, 8.7, 9.5], "optB88-vdW": [0.12, 0.48, 8.5, 9.4, 10.1], "RPBE": [-0.21, 0.3, 10.5, 11.1, 11.5], "bonds_at_the_saddle": "Ir–C 2.75 Å", "log10_prefactor": 13.7}, {"step": "CH2CHCH* → CH2CHC* + H*", "rev-vdW-DF2": [-0.2, 0.31, 10.7, 11.1, 11.4], "r²SCAN+rVV10": [-0.25, 0.27, 11.2, 11.5, 11.8], "optB88-vdW": [-0.16, 0.38, 10.0, 10.6, 11.0], "RPBE": [-0.17, 0.35, 10.4, 10.9, 11.2], "bonds_at_the_saddle": "C–H 1.50 Å", "log10_prefactor": 13.9}, {"step": "CH2CHC* → CHCHC* + H*", "rev-vdW-DF2": [0.11, 0.71, 6.8, 7.9, 8.7], "r²SCAN+rVV10": [0.0, 0.63, 7.6, 8.6, 9.3], "optB88-vdW": [0.18, 0.81, 5.6, 7.0, 7.9], "RPBE": [0.2, 0.8, 5.8, 7.1, 8.0], "bonds_at_the_saddle": "C–H 1.46 Å", "log10_prefactor": 14.1}, {"step": "CH2CHCH2* → CH2CCH2* + H*", "times": "2", "rev-vdW-DF2": [-0.05, 0.4, 9.6, 10.1, 10.5], "r²SCAN+rVV10": [-0.11, 0.35, 10.1, 10.6, 10.9], "optB88-vdW": [0.02, 0.51, 8.5, 9.2, 9.7], "RPBE": [0.02, 0.49, 8.7, 9.4, 9.8], "bonds_at_the_saddle": "C–H 1.49 Å", "log10_prefactor": 13.6}, {"step": "CH2CCH2* → CH2CCH* + H*", "times": "2", "rev-vdW-DF2": [-0.16, 0.41, 9.6, 10.2, 10.6], "r²SCAN+rVV10": [-0.2, 0.37, 10.0, 10.5, 10.8], "optB88-vdW": [-0.1, 0.5, 8.6, 9.3, 9.8], "RPBE": [-0.1, 0.47, 8.9, 9.6, 10.1], "bonds_at_the_saddle": "C–H 1.45 Å", "log10_prefactor": 13.7}, {"step": "CH2CCH* → CH2C* + CH*", "times": "2", "rev-vdW-DF2": [-0.63, 0.81, 4.8, 6.3, 7.3], "r²SCAN+rVV10": [-0.77, 0.75, 5.4, 6.8, 7.7], "optB88-vdW": [-0.58, 0.85, 4.3, 5.9, 7.0], "RPBE": [-0.63, 0.81, 4.8, 6.3, 7.3], "bonds_at_the_saddle": "C–C 2.22 Å", "log10_prefactor": 13.4}, {"step": "CH* → C* + H*", "times": "2", "rev-vdW-DF2": [0.47, 1.1, 2.6, 4.5, 5.8], "r²SCAN+rVV10": [0.37, 1.05, 3.2, 4.9, 6.2], "optB88-vdW": [0.5, 1.17, 1.9, 3.9, 5.3], "RPBE": [0.54, 1.17, 1.9, 3.9, 5.3], "bonds_at_the_saddle": "C–H 1.53 Å", "log10_prefactor": 14.2}, {"step": "CH2C* + H* → CH2CH*", "times": "2", "rev-vdW-DF2": [0.45, 0.62, 6.2, 7.3, 8.1], "r²SCAN+rVV10": [0.6, 0.64, 5.5, 6.8, 7.7], "optB88-vdW": [0.39, 0.65, 6.0, 7.1, 8.0], "RPBE": [0.42, 0.62, 6.3, 7.4, 8.2], "bonds_at_the_saddle": "C–H 1.39 Å", "log10_prefactor": 12.8}, {"step": "CH2CH* → C2H2* + H*", "times": "2", "rev-vdW-DF2": [-0.35, 0.32, 10.6, 11.1, 11.4], "r²SCAN+rVV10": [-0.48, 0.21, 11.8, 12.0, 12.2], "optB88-vdW": [-0.29, 0.42, 9.5, 10.2, 10.6], "RPBE": [-0.29, 0.38, 10.0, 10.5, 10.9], "bonds_at_the_saddle": "C–H 1.37 Å", "log10_prefactor": 13.8}, {"step": "C2H2* → 2 CH*", "times": "2", "rev-vdW-DF2": [-0.63, 0.63, 6.7, 7.7, 8.5], "r²SCAN+rVV10": [-0.71, 0.61, 6.9, 7.9, 8.7], "optB88-vdW": [-0.56, 0.67, 6.2, 7.4, 8.2], "RPBE": [-0.58, 0.66, 6.4, 7.5, 8.3], "bonds_at_the_saddle": "C–C 2.33 Å", "log10_prefactor": 13.3}, {"step": "CH* + C* → CHC*", "times": "2", "rev-vdW-DF2": [0.72, 1.44, -2.3, 0.4, 2.3], "r²SCAN+rVV10": [0.79, 1.53, -3.2, -0.4, 1.6], "optB88-vdW": [0.68, 1.41, -2.0, 0.6, 2.5], "RPBE": [0.65, 1.41, -2.0, 0.7, 2.5], "bonds_at_the_saddle": "C–C 2.29 Å", "log10_prefactor": 13.0}, {"step": "CHC* + CH* → CHCHC*", "times": "2", "rev-vdW-DF2": [0.0, 1.27, -0.5, 1.8, 3.4], "r²SCAN+rVV10": [0.08, 1.4, -1.9, 0.7, 2.5], "optB88-vdW": [-0.05, 1.25, -0.3, 2.0, 3.6], "RPBE": [-0.01, 1.27, -0.6, 1.8, 3.4], "bonds_at_the_saddle": "C–C 2.00 Å", "log10_prefactor": 13.0}, {"step": "2 H* → H2*", "times": "9/2", "rev-vdW-DF2": [0.96, 1.01, 4.0, 6.0, 7.3], "r²SCAN+rVV10": [1.18, 1.19, 2.2, 4.4, 6.0], "optB88-vdW": [0.88, 0.95, 4.7, 6.5, 7.8], "RPBE": [0.77, 0.93, 4.9, 6.7, 7.9], "bonds_at_the_saddle": "H–H 0.76 Å", "log10_prefactor": 14.9}, {"step": "H2* → H2(g)", "times": "9/2", "rev-vdW-DF2": [0.05, 0.05, 11.1, 11.0, 11.0], "r²SCAN+rVV10": [0.06, 0.06, 11.0, 10.9, 10.9], "optB88-vdW": [0.06, 0.06, 11.0, 10.9, 10.9], "RPBE": [-0.02, 0.0, 11.8, 11.6, 11.5], "log10_prefactor": 11.4}, {"step": "IrO(CH2CHCH2)* → IrO* + CH2CHCH2*", "rev-vdW-DF2": [-0.63, 0.41, 8.5, 9.2, 9.8], "r²SCAN+rVV10": [-0.73, 0.41, 8.5, 9.3, 9.8], "optB88-vdW": [-0.59, 0.43, 8.2, 9.0, 9.6], "RPBE": [-0.6, 0.45, 8.1, 8.9, 9.5], "bonds_at_the_saddle": "Ir–C 2.32 Å", "log10_prefactor": 12.9}, {"step": "IrO* → Ir(s) + O*, as at a kink, with no saddle by assumption", "reaction_energy_eV": {"rev-vdW-DF2": -0.83, "r²SCAN+rVV10": -0.92, "optB88-vdW": -0.75, "RPBE": -0.41}}, {"step": "Ir(CH2CHCH2)* + O* → IrO(CH2CHCH2)*", "rev-vdW-DF2": [0.18, 0.62, 6.3, 7.5, 8.3], "r²SCAN+rVV10": [0.25, 0.65, 6.0, 7.3, 8.1], "optB88-vdW": [0.18, 0.6, 6.6, 7.7, 8.5], "RPBE": [0.36, 0.69, 5.6, 6.9, 7.8], "bonds_at_the_saddle": "Ir–O 2.43 Å", "log10_prefactor": 13.0}]}, {"dose": "N2O", "sum": "21 N2O(g) + 3 CHCHC* → 9 CO2(g) + 21 N2(g) + 3 H2O(g)", "steps": [{"step": "N2O(g) → N2O*", "times": "21", "rev-vdW-DF2": [-0.56, 0.0, 5.1, 5.0, 5.0], "r²SCAN+rVV10": [-0.74, 0.0, 5.1, 5.0, 5.0], "optB88-vdW": [-0.59, 0.0, 5.1, 5.0, 5.0], "RPBE": [0.26, 0.26, -1.1, -0.5, -0.1]}, {"step": "N2O* → N2* + O*", "times": "21", "rev-vdW-DF2": [-2.32, 0.03, 12.9, 12.9, 12.9], "r²SCAN+rVV10": [-2.5, 0.05, 12.7, 12.8, 12.8], "optB88-vdW": [-2.36, 0.02, 13.0, 13.0, 13.1], "RPBE": [-2.34, 0.04, 12.8, 12.9, 12.9], "bonds_at_the_saddle": "N–O 1.50 Å", "log10_prefactor": 13.2}, {"step": "N2* → N2(g)", "times": "21", "rev-vdW-DF2": [0.62, 0.62, 9.5, 10.5, 11.2], "r²SCAN+rVV10": [0.77, 0.77, 8.0, 9.3, 10.1], "optB88-vdW": [0.6, 0.6, 9.8, 10.8, 11.4], "RPBE": [0.18, 0.18, 13.0, 13.1, 13.1], "log10_prefactor": 16.0}, {"step": "CHCHC* + O* → CCHCHO*", "times": "3", "rev-vdW-DF2": [-0.27, 1.24, 0.0, 2.3, 3.9], "r²SCAN+rVV10": [-0.21, 1.4, -1.7, 0.9, 2.7], "optB88-vdW": [-0.34, 1.2, 0.5, 2.7, 4.2], "RPBE": [-0.44, 1.25, 0.0, 2.3, 3.9], "bonds_at_the_saddle": "C–O 2.19 Å", "log10_prefactor": 13.2}, {"step": "CCHCHO* → CCHCO* + H*", "times": "3", "rev-vdW-DF2": [-0.08, 0.65, 7.9, 8.9, 9.6], "r²SCAN+rVV10": [-0.07, 0.68, 7.5, 8.5, 9.3], "optB88-vdW": [-0.04, 0.71, 7.1, 8.3, 9.1], "RPBE": [-0.16, 0.56, 8.8, 9.6, 10.2], "bonds_at_the_saddle": "C–H 1.46 Å", "log10_prefactor": 14.5}, {"step": "CCHCO* → CHC* + CO*", "times": "3", "rev-vdW-DF2": [-0.43, 0.69, 6.9, 8.1, 8.9], "r²SCAN+rVV10": [-0.61, 0.68, 7.0, 8.2, 9.0], "optB88-vdW": [-0.43, 0.67, 7.1, 8.3, 9.1], "RPBE": [-0.52, 0.69, 6.9, 8.2, 9.0], "bonds_at_the_saddle": "C–C 2.06 Å", "log10_prefactor": 14.2}, {"step": "CHC* + O* → CHCO*", "times": "3", "rev-vdW-DF2": [-0.66, 1.32, -1.1, 1.3, 3.0], "r²SCAN+rVV10": [-0.48, 1.48, -2.9, -0.1, 1.8], "optB88-vdW": [-0.74, 1.29, -0.9, 1.5, 3.2], "RPBE": [-0.95, 1.3, -1.0, 1.5, 3.1], "bonds_at_the_saddle": "C–O 2.00 Å", "log10_prefactor": 12.9}, {"step": "CHCO* → CO* + CH*", "times": "3", "rev-vdW-DF2": [-1.31, 0.41, 9.4, 10.1, 10.6], "r²SCAN+rVV10": [-1.49, 0.37, 9.9, 10.5, 10.9], "optB88-vdW": [-1.3, 0.44, 9.2, 9.9, 10.4], "RPBE": [-1.37, 0.39, 9.6, 10.3, 10.8], "bonds_at_the_saddle": "C–C 1.66 Å", "log10_prefactor": 13.7}, {"step": "CH* → C* + H*", "times": "3", "values": "as above"}, {"step": "C* + O* → CO*", "times": "3", "rev-vdW-DF2": [-1.25, 1.87, -6.5, -3.0, -0.6], "r²SCAN+rVV10": [-1.18, 2.06, -8.5, -4.7, -2.0], "optB88-vdW": [-1.36, 1.87, -6.5, -3.0, -0.6], "RPBE": [-1.66, 1.83, -6.0, -2.6, -0.3], "bonds_at_the_saddle": "C–O 1.82 Å", "log10_prefactor": 13.4}, {"step": "CO* + O* → CO2*", "times": "9", "rev-vdW-DF2": [0.8, 1.28, -0.9, 1.5, 3.2], "r²SCAN+rVV10": [0.99, 1.42, -2.3, 0.4, 2.2], "optB88-vdW": [0.75, 1.3, -1.0, 1.4, 3.0], "RPBE": [0.36, 1.35, -1.5, 1.0, 2.7], "bonds_at_the_saddle": "O–C 1.76 Å", "log10_prefactor": 12.8}, {"step": "CO2* → CO2(g)", "times": "9", "rev-vdW-DF2": [0.17, 0.17, 12.3, 12.5, 12.6], "r²SCAN+rVV10": [0.26, 0.26, 11.4, 11.7, 11.9], "optB88-vdW": [0.22, 0.22, 11.8, 12.0, 12.2], "RPBE": [-0.1, 0.0, 13.0, 13.1, 13.1], "log10_prefactor": 14.0}, {"step": "H* + O* → OH*", "times": "6", "rev-vdW-DF2": [0.26, 1.18, 1.0, 3.1, 4.6], "r²SCAN+rVV10": [0.29, 1.33, -0.6, 1.8, 3.5], "optB88-vdW": [0.25, 1.21, 0.7, 2.9, 4.4], "RPBE": [0.2, 1.17, 1.1, 3.2, 4.7], "bonds_at_the_saddle": "O–H 1.43 Å", "log10_prefactor": 13.5}, {"step": "2 OH* → H2O* + O*", "times": "3", "rev-vdW-DF2": [-0.49, 0.0, 13.0, 13.1, 13.1], "r²SCAN+rVV10": [-0.47, 0.0, 13.0, 13.1, 13.1], "optB88-vdW": [-0.48, 0.0, 13.0, 13.1, 13.1], "RPBE": [-0.58, 0.0, 13.0, 13.1, 13.1], "bonds_at_the_saddle": "O–H 1.23 Å, H–O 1.20 Å", "log10_prefactor": 13.1}, {"step": "H2O* → H2O(g)", "times": "3", "rev-vdW-DF2": [0.53, 0.53, 10.0, 10.8, 11.3], "r²SCAN+rVV10": [0.7, 0.7, 8.2, 9.3, 10.1], "optB88-vdW": [0.52, 0.52, 10.1, 10.9, 11.4], "RPBE": [0.08, 0.08, 13.0, 13.1, 13.1], "log10_prefactor": 15.5}]}]}, "competing_reactions": {"fastest_steps_of_each_reactant_and_ligand": {"Ir(CH2CHCH2)3*": [{"step": "Ir(CH2CHCH2)3* → Ir(CH2CHCH2)2* + CH2CHCH2*", "values": "as above"}, {"step": "Ir(CH2CHCH2)3* → Ir(CH2CHCH2)2(CH2CCH2)* + H*", "rev-vdW-DF2": [-2.81, 0.48, 9.4, 10.1, 10.7], "r²SCAN+rVV10": [-3.15, 0.42, 10.0, 10.6, 11.1], "optB88-vdW": [-2.63, 0.5, 9.1, 9.9, 10.5], "RPBE": [-1.61, 0.49, 9.2, 10.0, 10.5], "bonds_at_the_saddle": "C–H 1.83 Å", "log10_prefactor": 14.3}, {"step": "Ir(CH2CHCH2)3* → Ir(CH2CHCH2)2(CH2CHCH)* + H*", "rev-vdW-DF2": [-2.65, 0.33, 9.6, 10.1, 10.5], "r²SCAN+rVV10": [-3.02, 0.24, 10.6, 10.9, 11.2], "optB88-vdW": [-2.44, 0.4, 8.8, 9.5, 10.0], "RPBE": [-1.4, 0.85, 4.1, 5.6, 6.6], "bonds_at_the_saddle": "C–H 1.40 Å", "log10_prefactor": 13.0}, {"step": "Ir(CH2CHCH2)3* → Ir(CH2CHCH2)3(g)", "rev-vdW-DF2": [1.47, 1.47, 2.5, 5.2, 7.1], "r²SCAN+rVV10": [1.8, 1.8, -1.0, 2.3, 4.6], "optB88-vdW": [1.54, 1.54, 1.8, 4.6, 6.6], "RPBE": [-0.05, 0.0, 13.0, 13.1, 13.1], "log10_prefactor": 18.1}], "N2O*": [{"step": "N2O* → N2* + O*", "values": "as above"}, {"step": "N2O* → N2O(g)", "rev-vdW-DF2": [0.56, 0.56, 10.4, 11.4, 12.1], "r²SCAN+rVV10": [0.74, 0.74, 8.5, 9.8, 10.7], "optB88-vdW": [0.59, 0.59, 10.2, 11.2, 11.9], "RPBE": [-0.26, 0.0, 13.0, 13.1, 13.1], "log10_prefactor": 16.4}, {"step": "N2O* → NO* + N*", "rev-vdW-DF2": [-1.36, 0.31, 9.9, 10.4, 10.8], "r²SCAN+rVV10": [-1.42, 0.38, 9.1, 9.8, 10.3], "optB88-vdW": [-1.24, 0.37, 9.2, 9.9, 10.4], "RPBE": [-1.17, 0.33, 9.7, 10.3, 10.7], "bonds_at_the_saddle": "N–N 1.82 Å", "log10_prefactor": 13.2}], "CH2CHCH2*": [{"step": "CH2CHCH2* → CH2CCH2* + H*", "values": "as above"}, {"step": "CH2CHCH2* → CH2CHCH* + H*", "rev-vdW-DF2": [-0.1, 0.47, 8.6, 9.2, 9.7], "r²SCAN+rVV10": [-0.18, 0.43, 9.0, 9.6, 10.0], "optB88-vdW": [-0.02, 0.59, 7.3, 8.2, 8.8], "RPBE": [-0.01, 0.57, 7.5, 8.3, 8.9], "bonds_at_the_saddle": "C–H 1.47 Å", "log10_prefactor": 13.3}, {"step": "CH2CHCH2* + O* → CH2CHCH* + OH*", "rev-vdW-DF2": [0.15, 1.38, -0.7, 1.7, 3.3], "r²SCAN+rVV10": [0.11, 1.49, -1.8, 0.7, 2.5], "optB88-vdW": [0.23, 1.42, -1.1, 1.3, 3.0], "RPBE": [0.19, 1.42, -1.0, 1.3, 3.0], "bonds_at_the_saddle": "C–H 1.43 Å, H–O 1.19 Å", "log10_prefactor": 13.8}]}, "the_precursor_alone": {"about": "One dose and purge of the precursor on the clean face at 400 °C, in rev-vdW-DF2's simulation.", "gases_given_off_less_taken_up_per_nm2": {"H2(g)": 6.5, "Ir(CH2CHCH2)3(g)": -1.4, "C2H2(g)": 1.1}, "left_on_each_nm2": {"CHCHC*": 2.8, "C*": 0.86, "CH*": 0.49, "C2*": 0.38, "CHC*": 0.086}, "one_of_its_routes": "Ir(CH2CHCH2)3(g) → Ir(s) + 3 CHCHC* + 9/2 H2(g)", "steps": [{"step": "Ir(CH2CHCH2)3(g) → Ir(CH2CHCH2)3*", "values": "as above"}, {"step": "Ir(CH2CHCH2)3* → Ir(CH2CHCH2)2* + CH2CHCH2*", "values": "as above"}, {"step": "Ir(CH2CHCH2)2* → Ir(CH2CHCH2)(CH2CHCH)* + H*", "values": "as above"}, {"step": "Ir(CH2CHCH2)(CH2CHCH)* → Ir(CH2CHCH2)* + CH2CHCH*", "values": "as above"}, {"step": "Ir(CH2CHCH2)* → Ir(CH2CHCH)* + H*", "rev-vdW-DF2": [0.27, 0.88, 4.0, 5.5, 6.5], "r²SCAN+rVV10": [0.2, 0.84, 4.5, 5.8, 6.8], "optB88-vdW": [0.33, 0.98, 3.0, 4.6, 5.7], "RPBE": [0.59, 1.18, 0.8, 2.8, 4.2], "bonds_at_the_saddle": "C–H 1.45 Å", "log10_prefactor": 13.2}, {"step": "Ir(CH2CHCH)* → Ir* + CH2CHCH*", "rev-vdW-DF2": [0.17, 0.84, 3.4, 4.9, 6.0], "r²SCAN+rVV10": [0.16, 0.88, 3.0, 4.6, 5.7], "optB88-vdW": [0.22, 0.88, 3.0, 4.6, 5.7], "RPBE": [0.46, 1.17, 0.0, 2.1, 3.6], "bonds_at_the_saddle": "Ir–C 2.78 Å", "log10_prefactor": 12.3}, {"step": "CH2CHCH2* → CH2CCH2* + H*", "values": "as above"}, {"step": "CH2CCH2* → CH2CCH* + H*", "values": "as above"}, {"step": "CH2CHCH* → CH2CHC* + H*", "times": "2", "values": "as above"}, {"step": "CH2CCH* → CH2C* + CH*", "values": "as above"}, {"step": "CH2CHC* → CHCHC* + H*", "times": "2", "values": "as above"}, {"step": "CH2C* → CHC* + H*", "rev-vdW-DF2": [0.66, 1.44, -0.1, 2.3, 4.0], "r²SCAN+rVV10": [0.58, 1.46, -0.4, 2.0, 3.8], "optB88-vdW": [0.72, 1.5, -0.8, 1.7, 3.5], "RPBE": [0.75, 1.55, -1.3, 1.3, 3.1], "bonds_at_the_saddle": "C–H 1.60 Å", "log10_prefactor": 14.9}, {"step": "CHC* + CH* → CHCHC*", "values": "as above"}, {"step": "2 H* → H2*", "times": "9/2", "values": "as above"}, {"step": "H2* → H2(g)", "times": "9/2", "values": "as above"}, {"step": "Ir* → Ir(s)", "reaction_energy_eV": {"rev-vdW-DF2": -1.83, "r²SCAN+rVV10": -1.93, "optB88-vdW": -1.73, "RPBE": -1.72}}]}, "by_thermodynamics": {"about": "Each reactant's most favourable overall reaction by itself or with the film, whatever its rate, among the calculated solids and this network's gases, by rev-vdW-DF2's free energy at 300 °C.", "Ir(CH2CHCH2)3": {"reaction": "Ir(CH2CHCH2)3(g) → Ir(s) + 21/4 C(s) + 15/4 CH4(g)", "electronic energy, and free energy at 200, 300 and 400 °C with each gas at 1 bar, in eV": {"rev-vdW-DF2": [-5.59, -7.32, -7.64, -7.96], "r²SCAN+rVV10": [-5.74, -7.47, -7.79, -8.11], "optB88-vdW": [-5.63, -7.36, -7.69, -8.0], "RPBE": [-5.03, -6.76, -7.09, -7.4]}, "agreement": "The functionals agree on the sign at 300 °C, where they differ by up to 0.70 eV, or 9% of its mean size."}, "N2O": {"reaction": "1/2 Ir(s) + N2O(g) → 1/2 IrO2(s) + N2(g)", "electronic energy, and free energy at 200, 300 and 400 °C with each gas at 1 bar, in eV": {"rev-vdW-DF2": [-1.68, -1.61, -1.59, -1.57], "r²SCAN+rVV10": [-1.9, -1.83, -1.81, -1.79], "optB88-vdW": [-1.89, -1.82, -1.8, -1.78], "RPBE": [-1.3, -1.23, -1.21, -1.19]}, "agreement": "The functionals agree on the sign at 300 °C, where they differ by up to 0.60 eV, or 37% of its mean size."}}, "decomposition_in_the_gas": {"method": "Single points in Gaussian bases in our DFT code, on PBE0-D3(BJ) structures, for the single steps that a search with the learned potential OrbMol-v2 found likeliest. Saddles have transition-state theory's rates, and bonds that break without one a ceiling, from rejoining at every collision. The rates are for 10 Pa of the vapour in 100 Pa of N2, and are forward ones alone, so less is lost where the products rejoin. Surfaces, chains and routes of several steps aren't counted, and can be far faster. Against 5 measured rates of silanes' and aluminium alkyls' eliminations at high pressure, the rates were off by a mean factor of 18.1 in ωB97M-V, 19.8 in PBE0-D3(BJ) and 86.0 in r²SCAN-D4. As free-energy barriers, in ωB97M-V, 8 differences between them of over 0.2 eV (0.68 on average) were 29% off, and 100% had the right sign. So ωB97M-V missed our pass mark (tenfold, with differences under 50% off and 85% right in sign). No transition metal's rate was checked, nor the slowing at low pressure. These rates aren't in the simulation.", "Ir(CH2CHCH2)3": {"no_result": "It isn't given here."}, "N2O": {"fastest_at_400_°C": "N2O → N2 + O", "doubts": ["Some of these results are doubtful; see the notes after them."], "log10 of a ceiling on the calculated channels' forward rate per second at 200, 300 and 400 °C": {"ωB97M-V": [-8.2, -5.2, -3.2], "PBE0-D3(BJ)": [-12.3, -8.5, -5.9], "r²SCAN-D4": [-14.2, -10.2, -7.3], "ωB97M(2)": [-8.5, -5.5, -3.4], "CCSD(T)": [-7.4, -4.6, -2.6]}, "notes_on_the_results": {"doubts": ["The fastest channel, N2O → N2 + O, needs a change of spin, so its real rate may be lower by many powers of ten."]}}}}, "simulated_growth": {"about": "Simulated every 25 °C. Growth is the metal's atoms a nm² in the last cycle, and counts from 0.15. It's unlimited, as in chemical vapour deposition, if it's over 30 or if a dose of the precursor by itself still deposits over a quarter as much after 200 to 1,900 s of it, on the shared steps, which lack any traps or routes that this cycle's add. That deposit may then still be changing, by tenfold or more. What one reactant deposits otherwise is named at about that share, and etching is a net loss of the metal. Such rates assume an endless supply of gas. Self-limited growth needn't be saturated, since the cycle may clear the residues that stop a reactant by itself. A window is where growth is self-limited, the metal's share of the deposit is within 9 at.% of the film's, the precursor doesn't go on depositing with its residues, and no foreign solid is named. One is named only if it's favoured at the end of every dose (in unlimited growth, of the precursor's), among the elements and the incomplete set of compounds, nearly all binary, that were calculated. The face also has to hold over one atom a nm² of each of its foreign elements, even if only in whole ligands, so a solid may be favoured within a window too. Of several, the one that gains most for each of its atoms is named, though another may be more stable. Wherever growth passed those tests as self-limited, up to five cycles were also run with the precursor's dose 100 times as long, and likewise with that of any co-reactant with Al or Zn. The precursor's part of a deposit is its metal, and that co-reactant's is all the rest. Unless that part was then under 4.5 atoms a nm², or under 7.5 times the usual growth, whole runs followed with the dose 10 and 100 times as long, and one that swings gives its mean. A rise from one length to the next is steep if each usual dose's length adds over 0.15 atoms a nm², and over a quarter of the usual growth. Growth doesn't count as self-limited where that part passes 45 atoms a nm² (80 for the precursor on a metal, with a co-reactant of Si or B, or with one of Al or Zn where the precursor alone deposits under 0.15) with or after a steep rise, even if it then levels off. Where the hundredfold dose gave under 45, but over 13.5 and over 22.5 times the usual growth, a dose 1,000 times as long was run too, which counts only if its own rise is steep. All those runs start from the clean face, which a longer dose can poison sooner, so a rise can be missed. The amounts are given up to 400 °C, and not for the further runs. All four functionals put every checked deposition from a halide, a carbonyl or RuO4 too far uphill, by about half of its enthalpy's mean size, so a lack of growth, or etching, may be false even where they agree.", "doubt": "As the precursor lands, a ligand already lets go of much of its hold on the metal, so its binding includes that, and its first barriers aren't those of the whole molecule. Whether a search finds such a form is partly chance, and can make similar precursors' binding differ by over 2 eV. The precursor's carbon has no sink in the model's main runs, so any that stays shuts the face, and limits the growth by assumption. A lack of deposition by the precursor alone, or a window's upper end, is therefore no sign that it's stable. In the other limit, if its carbon can also become graphite with no barrier, which may be too easy, the precursor alone first goes on depositing at 200 °C in rev-vdW-DF2. Only bare C atoms and chains become graphite, so any other fragments can jam the face, and delay that by over 100 K. IrO3 leaves as fast as its vapour pressure in the model allows at 325 to 400 °C in rev-vdW-DF2; 500 to 625 °C in r²SCAN+rVV10; 325 to 475 °C in optB88-vdW. That rate is an upper bound, and the pressure can be several powers of ten off, so any etching, onset or end of growth there is unsure. Up to 400 °C the film is etched as IrO3 in only some functionals (400 °C in rev-vdW-DF2; 350 to 400 °C in RPBE), so that may be their error. At 350 °C that gas's vapour pressure is about 1e-5 Pa in rev-vdW-DF2, 1e-10 Pa in r²SCAN+rVV10, 1e-6 Pa in optB88-vdW and 1e6 Pa in RPBE.", "rev-vdW-DF2": {"°C": [100, 150, 200, 250, 300, 350, 400], "Ir in a cycle": [0.052, 0.46, 1.3, 1.6, 1.7, 1.3, -0.84], "Ir from the precursor alone, with no sink for its carbon": [0, 0, 0.0084, 0.017, 0.035, 0.084, 0.23], "Ir from the precursor alone, if its residues can form solids, and its carbon graphite, with no barrier": [0, 0, 2.0, 4.4, 37, 570, 6700], "still_changing_in_the_last_cycle": "150 °C", "C left in broken ligands by its first dose": [9.0, 12, 12, 12, 12, 11, 10], "at_100_°C_where_the_cycles_give_no_growth": {"left_on_each_nm2": {"O*": 7.8, "CH*": 4.7, "CH3C*": 2.9, "CH3CO*": 0.58}, "most_limiting_step": "C2H2* + O* → CHCHO*, in the dose and purge of N2O. Its barrier on the bare face is 1.44 eV. Made ten times faster both ways, it raises the growth a few cycles later from 0.052 to 0.11, the most of 40 tried that pile up no residue. Over the last 20 of 200 more cycles the mean growth is 0.095 with that haste, and 0.046 without."}}, "r²SCAN+rVV10": {"outcomes": {"50 to 125 °C": "no growth of Ir, with solid C favoured", "150 to 275 °C": "self-limited growth, with solid C favoured", "300 to 325 °C": "self-limited growth", "350 to 650 °C": "unlimited growth, with solid C favoured"}, "°C": [100, 150, 200, 250, 300, 350, 400], "Ir in a cycle": [0.0097, 0.19, 1.3, 2.2, 2.4, 2.5, 2.8], "Ir from the precursor alone, with no sink for its carbon": [0.028, 0, 0, 0.026, 0.2, 0.69, 1.1], "Ir from the precursor alone, if its residues can form solids, and its carbon graphite, with no barrier": [0.028, 0, 0, 1.7, 4.9, 49, 570], "atoms a nm² in a cycle with longer doses of Ir(CH2CHCH2)3": {"300 °C": {"times as long": [1, 10, 100], "Ir": [2.4, 4.1, 21]}, "325 °C": {"times as long": [1, 10, 100], "Ir": [2.4, 7.6, 60]}}, "still_changing_in_the_last_cycle": "150 to 175 °C", "C left in broken ligands by its first dose": [8.7, 12, 13, 12, 12, 12, 12], "at_125_°C_where_the_cycles_give_no_growth": {"left_on_each_nm2": {"O*": 8.5, "CH3C*": 3.9, "CH*": 2.8, "CH3CO*": 1.2}, "most_limiting_step": "C2H2* + O* → CHCHO*, in the dose and purge of N2O. Its barrier on the bare face is 1.61 eV. Made ten times faster both ways, it raises the growth a few cycles later from 0.069 to 0.17, the most of 35 tried that pile up no residue. Over the last 20 of 200 more cycles the mean growth is 0.14 with that haste, and 0.058 without."}}, "optB88-vdW": {"outcomes": {"50 to 125 °C": "no growth of Ir, with solid C favoured", "150 to 200 °C": "self-limited growth, with solid C favoured", "225 to 375 °C": "self-limited growth", "400 °C": "unlimited growth, with solid C favoured", "425 to 650 °C": "etching"}, "°C": [100, 150, 200, 250, 300, 350, 400], "Ir in a cycle": [0.047, 0.39, 1.5, 1.8, 1.8, 1.8, 0.17], "Ir from the precursor alone, with no sink for its carbon": [0, 0, 0, 0.0094, 0.035, 0.14, 0.59], "Ir from the precursor alone, if its residues can form solids, and its carbon graphite, with no barrier": [0, 0.0062, 0.85, 4.1, 30, 450, 5000], "atoms a nm² in a cycle with longer doses of Ir(CH2CHCH2)3": {"375 °C": {"times as long": [1, 10, 100], "Ir": [1.5, 3.5, 24]}}, "still_changing_in_the_last_cycle": "125 °C", "earlier_cycles_that_did_grow_where_the_last_doesn't,_if_ten_or_more": {"125 °C": 75}, "C left in broken ligands by its first dose": [8.8, 12, 12, 12, 12, 11, 9.3], "at_125_°C_where_the_cycles_give_no_growth": {"left_on_each_nm2": {"O*": 7.8, "CH3CO*": 4.7, "CH*": 1.1}, "most_limiting_step": "N2O* → N2* + O*, in the dose and purge of N2O. Its barrier on the bare face is 0.02 eV. Made ten times faster both ways, it raises the growth a few cycles later from 0.11 to 0.17, the most of 44 tried that pile up no residue. Over the last 20 of 200 more cycles the mean growth is 0.068 with that haste, and 0.038 without."}}, "RPBE": {"outcomes": {"50 to 325 °C": "no growth of Ir", "350 to 650 °C": "etching"}, "°C": [100, 150, 200, 250, 300, 350, 400], "Ir in a cycle": [0, 0, 0, -0.015, -0.072, -0.27, -0.82], "Ir from the precursor alone, with no sink for its carbon": [0, 0, 0, 0, 0, 0, 0], "Ir from the precursor alone, if its residues can form solids, and its carbon graphite, with no barrier": [0, 0, 0, 0, 0, 0, 0], "C left in broken ligands by its first dose": [0, 0, 0, 0, 0, 0.0058, 0.012], "at_325_°C_where_the_cycles_give_no_growth": {"left_on_each_nm2": {"O*": 3.9}}}, "rev-vdW-DF2, if every adsorbate crowds every other": {"50 to 175 °C": "no growth of Ir, with solid C favoured", "200 °C": "self-limited growth, with solid C favoured", "225 to 300 °C": "no growth of Ir, with solid IrO2 favoured", "325 to 350 °C": "self-limited growth", "375 °C": "unlimited growth, with solid C favoured", "400 to 650 °C": "etching"}}, "one_simulated_cycle": {"about": "Cycle 3 of rev-vdW-DF2's simulation at 300 °C, on each nm². Only the largest amounts are given.", "doses": [{"dose": "Ir(CH2CHCH2)3", "gases_given_off_less_taken_up": {"H2(g)": 7.6, "CO2(g)": 3.0, "Ir(CH2CHCH2)3(g)": -1.8, "H2O(g)": 1.6, "CO(g)": 1.1, "C2H2(g)": 0.046, "CH2CCH2(g)": 0.0053}, "left_after_its_purge": {"CHCHC*": 3.7, "CH*": 0.54}}, {"dose": "N2O", "gases_given_off_less_taken_up": {"N2O(g)": -36, "N2(g)": 36, "CO2(g)": 12, "H2O(g)": 3.6, "H2(g)": 0.37, "O2(g)": 0.092, "NO(g)": 0.026}, "left_after_its_purge": {"O*": 8.6}}]}, "simulated_window_up_to_400_°C": {"rev-vdW-DF2": "250 to 350 °C", "r²SCAN+rVV10": "300 to 325 °C", "optB88-vdW": "225 to 375 °C", "RPBE": "none", "agreement": "The functionals disagree on whether there is one.", "rev-vdW-DF2, if every adsorbate crowds every other": "325 to 350 °C", "rev-vdW-DF2, if the steps whose tops weren't found have no barrier": "250 to 350 °C", "what the precursor's own deposition leaves of each window if its carbon can also become graphite with no barrier": {"rev-vdW-DF2": "none", "r²SCAN+rVV10": "none", "optB88-vdW": "none"}, "caveat": "Within rev-vdW-DF2's window, a long dose of the precursor by itself favours solid C. It might go on decomposing on that solid, which the model can't show, so a real window may end far lower.", "solids_within_a_cycle": "At 300 °C rev-vdW-DF2 favours solid C after Ir(CH2CHCH2)3, by 1.13 eV an atom; and IrO2 after N2O, by 0.21 eV an atom. The model keeps such atoms on top, for another dose to remove, so a real film may be less pure, or that solid.", "self-limited growth, without the window's other conditions": {"rev-vdW-DF2": "125 to 350 °C", "r²SCAN+rVV10": "150 to 325 °C", "optB88-vdW": "150 to 375 °C", "RPBE": "none"}}}